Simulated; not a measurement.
{"formula": "Mn2Rh2O7", "space_group": "Fd-3m", "property": "optical response and colour of a metal", "method": {"name": "r²SCAN+U (U = 1.7 eV on Mn)", "program": "dft", "known_error": "In our tests on 21 metals, its reflectance near 633 nm missed the measured one by 4 percentage points in the median, but by 19 to 28 in copper, TiN and AuAl₂, and in an earlier test by 38 in VN."}, "notes": ["The spectrum is that of independent particles, without local fields or spin–orbit coupling. The free electrons' damping isn't calculated, but taken as 0.1 eV. The transitions between bands are smeared by 0.1 eV, and their lifetimes, which would smooth peaks and dips, are left out.", "A reflectance is a flat surface's at normal incidence, and the colour is that of its mirror reflection in daylight. They and ε are means over polarisations. The film is free-standing and has that mean ε, and the sunlight is AM1.5G. The sphere is far smaller than the wavelength, and a value for a range is a mean over photon energy. The dip is the lowest clear local minimum from 390 to 750 nm, and its place is only rough.", "These are the figures of the magnetic order that is given, and can change much with that order. The plasma energy and colour can be far off if the moments are false.", "The lowest plasmon is taken as the first energy at which ε₁ rises through zero with an ε₂ under 2, or under 5 if that zero is sharp. The strongest peak of energy loss can lie far higher. Over 8 eV ε₁ often grazes zero, so the plasmon can be many eV wide, and another zero could have counted. Its energy hasn't been tested against measurement.", "The remaining notes are on the crystal's structure and ground state.", "r²SCAN+U can choose the wrong magnetic order, or give one to a crystal that really has none."], "caution": "The crystal's structure or ground state is in some doubt; see the notes after the results.", "structure": {"origin_choice": 2, "cell": {"a": 9.756}, "sites": [["Mn", "16c", 0, 0, 0], ["Rh", "16d", 0.5, 0.5, 0.5], ["O", "8a", 0.125, 0.125, 0.125], ["O", "48f", 0.4092, 0.125, 0.125]], "relaxed_in": "r²SCAN+U (U = 1.7 eV on Mn)", "starting_structure": "a calculated one from the Alexandria database"}, "values": {"unscreened_plasma_energy_of_free_electrons_eV": 1.92, "lowest_plasmon_eV": 8.74, "interband_onset_eV": null, "reflectance_percent": {"450 nm": 13, "550 nm": 18, "633 nm": 35, "650 nm": 36}, "permittivity_at_633_nm": {"ε1": -0.77, "ε2": 5.1}, "dip_in_reflectance": {"wavelength_nm": 490, "reflectance_percent": 11}, "interband_ε2": {"0.5 eV": 36, "0.75 eV": 24, "1 eV": 16, "1.25 eV": 10, "1.5 eV": 9.2, "2 eV": 4.8, "3 eV": 1.3, "5 eV": 6.8}, "plasmonic_quality_−ε1/ε2_at_633_nm": 0.15, "colour_CIELAB": {"L*": 53, "a*": 21, "b*": 19, "C*": 28}, "sunlight_absorbed_by_an_opaque_piece_percent": 60, "daylight_through_a_10_nm_film_percent": 73, "absorption_of_a_small_sphere_in_water_um2_per_um3": {"400 to 700 nm": 19, "700 to 1350 nm": 15}, "mean_interband_ε2_from_800_to_2500_nm": 18}, "ground_state": {"method": "r²SCAN+U", "program": "dft", "energy_above_hull_meV_per_atom": 152, "magnetic_order": "ferrimagnetic"}, "notes_on_the_results": {"notes": ["The mean ε₁ first rises through zero at 2.16 eV, but with an ε₂ of 3.3 that is too damped to count as a plasmon. With such a loss a zero counts only if its width is under a fifth of its energy, and this one's width is 0.81 eV. The lowest zero that is sharp, or has little loss, is the plasmon at 8.74 eV.", "Up to 8 eV, the mean ε₂ of the transitions between bands has a local peak of 9.8 at 4.1 eV. It is already over 1 at 0.3 eV, the lowest energy that is looked at, so no onset is given. A clear window, in which it stays under 1 just above the plasmon, is looked for only where the plasmon lies under 5 eV.", "Between 0.5 and 5 eV, a small sphere of it in water absorbs with its most prominent peak at 2.08 eV, where its cross-section for each volume is 36 μm² per μm³ and ε is −0.60 + 4.0i. The sphere's plasmon needs ε₁ near −3.5 and a small ε₂.", "The remaining notes are on the crystal's structure and ground state.", "The crystal comes out as a metal with its U, which suits insulators: a U favours moments, and an order of charges or orbitals that would open a gap can be missed.", "The ground state leaves out spin–orbit coupling, which is strong on Rh, and can change or remove the moments, and with them the order and any gap."]}, "run_times": {"this_property": ["r²SCAN+U single point with independent-particle optics (22 atoms, 7×7×7 k-mesh, 232 bands, k·p interpolation between the k-points, spin-polarised): 44 s on 16 vCPUs (AMD EPYC)."]}}